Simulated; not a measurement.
{"formula": "NiCuBi2", "space_group": "P-3m1", "property": "plasma frequency and Fermi velocity", "method": {"name": "r²SCAN", "program": "The DFT code and BoltzTraP2 26.3.1", "known_error": "In our tests on 28 metals, its plasma frequencies missed the measured ones by 13% in the median and were mostly too high, most of all in the magnets Fe and FeSn, at 1.7 and 2.6 times the measured."}, "notes": ["BoltzTraP2 interpolated the bands from 724 irreducible k-points. The sums over the Fermi surface are at 300 K, without spin–orbit coupling. The plasma frequency is Drude's, unscreened. All electrons are taken to have one mean free path λ, which isn't calculated. Correlations that make electrons heavier are left out."], "structure": {"cell": {"a": 4.241, "c": 5.211}, "sites": [["Ni", "1a", 0, 0, 0], ["Cu", "1b", 0, 0, 0.5], ["Bi", "2d", "1/3", "2/3", 0.23]], "relaxed_in": "r²SCAN", "starting_structure": "a calculated one from the Alexandria database"}, "values": {"plasma_frequency_eV": 6.12, "rms_fermi_velocity_1e5_m_per_s": 8.82, "resistivity_times_mean_free_path_1e-16_ohm_m2": 12.0, "lowest_plasma_frequency_eV": 4.85, "highest_plasma_frequency_eV": 6.67, "resistivity_times_mean_free_path_along_best_axis_1e-16_ohm_m2": 10.3, "resistivity_times_mean_free_path_along_worst_axis_1e-16_ohm_m2": 17.7}, "ground_state": {"method": "r²SCAN", "program": "dft", "energy_above_hull_meV_per_atom": 59, "magnetic_order": "none"}, "notes_on_the_results": {"notes": ["The plasma frequency is 6.67 eV in the ab plane and 4.85 along c, with a root mean square of 6.12. On their own k-mesh, these sums have 0.37 states per eV and atom at the Fermi level.", "The resistivity times λ is 10.3 × 10⁻¹⁶ Ω m² in the ab plane and 17.7 along c, with a harmonic mean of 12.0."]}, "run_times": {"this_property": ["r²SCAN single point with band energies, 4 runs (4 atoms, 486 k-points): from 14 s (bands at 101 k-points) to 20 s (bands at 320 k-points) on 4 vCPUs (Intel Xeon), summing to 66 s.", "r²SCAN single point with band energies (4 atoms, 486 k-points, bands at 724 k-points): 5 s on 16 vCPUs (AMD EPYC).", "BoltzTraP2, band interpolation and Boltzmann transport, 3 runs (4 atoms, 6 bands): from 12 s (101 irreducible k-points) to 15 s (724 irreducible k-points) on 4 vCPUs (AMD EPYC), summing to 39 s.", "Together these used 8.3 vCPU-minutes."]}}